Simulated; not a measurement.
{"formula": "La2ZrS5", "space_group": "Pnma", "property": "formation and cohesive energy", "units": {"formation energy": "eV per atom", "cohesive energy": "eV per atom"}, "notes": ["The measured volume is a single paper's, mostly at room temperature, and other papers' can differ from it by 1 or 2%.", "These energies are for 0 K, without zero-point motion, and without spin–orbit coupling unless their method names it.", "The starting structure is a measured one from the Crystallography Open Database, with 32 atoms in the primitive cell.", "A method without structure_from relaxed the crystal itself. Its time sums all of its runs on this crystal, with any search of magnetic orders. A method with structure_from starts from that ground state, whose runs its time leaves out, and so does one with relaxed_again_from, which then relaxes the crystal by its own method. Runs on elements and free atoms, which many crystals share, are mostly left out too. Machines differ, so like runs' times can differ severalfold. K-points are counted before symmetry."], "calculated": {"the local density approximation": [{"method": "LDA", "program": "our DFT code", "notes": ["Its PAW files were made for PBE, and in tests two programs' LDA formation energies typically differed by 0.01 eV per atom, and by 0.02 in oxides."], "values": {"formation energy": -2.118}, "volume_above_measured_percent": -5.0, "vCPU_hours": 0.54, "longest_run": "Our DFT code, LDA single point with band energies (32 atoms, 36 k-points, bands at 72 k-points): 54 s on 16 vCPUs (Intel Xeon)"}], "GGAs": [{"method": "BLYP", "program": "our DFT code", "values": {"formation energy": -2.042}, "volume_above_measured_percent": 9.3, "vCPU_hours": 0.33, "longest_run": "Our DFT code, BLYP single point (32 atoms, 18 k-points, spin-polarised): 35 s on 4 vCPUs (Intel Xeon)"}, {"method": "PBE", "program": "VASP 6.6.1", "values": {"formation energy": -2.001}, "volume_above_measured_percent": 2.1}, {"method": "PBE", "program": "our DFT code", "values": {"formation energy": -2.006}, "volume_above_measured_percent": 2.1, "vCPU_hours": 0.42, "longest_run": "Our DFT code, PBE single point (32 atoms, 18 k-points, spin-polarised): 58 s on 4 vCPUs (AMD EPYC)"}, {"method": "PBEsol", "program": "our DFT code", "values": {"formation energy": -2.07}, "volume_above_measured_percent": -2.8, "vCPU_hours": 0.51, "longest_run": "Our DFT code, PBEsol single point (32 atoms, 18 k-points, spin-polarised): 54 s on 4 vCPUs (AMD EPYC)"}, {"method": "PBEsol", "program": "VASP 6.6.1", "values": {"formation energy": -2.066}, "volume_above_measured_percent": -2.8}, {"method": "revPBE", "program": "our DFT code", "values": {"formation energy": -1.921}, "volume_above_measured_percent": 4.6, "vCPU_hours": 0.57, "longest_run": "Our DFT code, revPBE single point (32 atoms, 18 k-points, spin-polarised): 57 s on 4 vCPUs (AMD EPYC)"}, {"method": "RPBE", "program": "our DFT code", "values": {"formation energy": -1.907}, "volume_above_measured_percent": 5.6, "vCPU_hours": 0.33, "longest_run": "Our DFT code, RPBE single point (32 atoms, 18 k-points, spin-polarised): 57 s on 4 vCPUs (AMD EPYC)"}], "GGAs with dispersion forces": [{"method": "BEEF-vdW", "program": "VASP 6.6.1", "values": {"formation energy": -2.042}, "volume_above_measured_percent": 3.2}, {"method": "optB86b-vdW", "program": "VASP 6.6.1", "values": {"formation energy": -2.146}, "volume_above_measured_percent": -0.5}, {"method": "optB88-vdW", "program": "VASP 6.6.1", "values": {"formation energy": -2.184}, "volume_above_measured_percent": 1.5}, {"method": "PBE+D3", "program": "our DFT code", "values": {"formation energy": -2.121}, "volume_above_measured_percent": -2.0, "vCPU_hours": 0.31, "longest_run": "Our DFT code, PBE+D3 single point (32 atoms, 18 k-points, spin-polarised): 58 s on 4 vCPUs (AMD EPYC)"}, {"method": "rev-vdW-DF2", "program": "VASP 6.6.1", "values": {"formation energy": -2.141}, "volume_above_measured_percent": -0.3}, {"method": "revPBE+D3", "program": "our DFT code", "values": {"formation energy": -2.171}, "volume_above_measured_percent": -3.5, "vCPU_hours": 0.69, "longest_run": "Our DFT code, revPBE+D3 single point with band energies (32 atoms, 18 k-points, bands at 60 k-points): 1.8 min on 16 vCPUs (Intel Xeon)"}, {"method": "rVV10", "program": "VASP 6.6.1", "values": {"formation energy": -2.103}, "volume_above_measured_percent": 4.0}, {"method": "vdW-DF-cx", "program": "VASP 6.6.1", "values": {"formation energy": -2.14}, "volume_above_measured_percent": -2.0}, {"method": "vdW-DF2", "program": "VASP 6.6.1", "values": {"formation energy": -2.178}, "volume_above_measured_percent": 10.7}, {"method": "vdW-DF3-opt2", "program": "VASP 6.6.1", "values": {"formation energy": -2.15}, "volume_above_measured_percent": -0.8}], "meta-GGAs": [{"method": "LAK", "program": "VASP 6.6.1", "values": {"formation energy": -2.264}, "volume_above_measured_percent": 6.7, "notes_on_the_results": {"notes": ["Its formation energy is from double hcp La (space group P6_3/mmc, antiferromagnetic in LAK, unlike the real metal), hcp Zr (space group P6_3/mmc) and orthorhombic S₈ (space group Fddd)."]}}, {"method": "MS2", "program": "VASP 6.6.1", "values": {"formation energy": -2.173}, "volume_above_measured_percent": 0.6}, {"method": "revTPSS", "program": "VASP 6.6.1", "notes": ["In our tests this functional took one or more elements, which it isn't run on, to energies that seem too low by over 0.1 eV per atom. A compound could do the same."], "values": {"formation energy": -2.109}, "volume_above_measured_percent": 0.3}, {"method": "r²SCAN", "program": "our DFT code", "values": {"formation energy": -2.297, "cohesive energy": 5.84}, "volume_above_measured_percent": 2.2, "vCPU_hours": 0.47, "longest_run": "Our DFT code, r²SCAN single point with band energies (32 atoms, 18 k-points, bands at 60 k-points): 37 s on 16 vCPUs (AMD EPYC)", "notes_on_the_results": {"notes": ["Its formation energy is from double hcp La (space group P6_3/mmc), ω-Zr (space group P6/mmm, lower in r²SCAN than its usual form) and orthorhombic S₈ (space group Fddd)."]}}, {"method": "r²SCAN", "program": "VASP 6.6.1", "values": {"formation energy": -2.303, "cohesive energy": 5.83}, "volume_above_measured_percent": 2.1, "notes_on_the_results": {"notes": ["Its formation energy is from double hcp La (space group P6_3/mmc), ω-Zr (space group P6/mmm, lower in r²SCAN than its usual form) and orthorhombic S₈ (space group Fddd)."]}}, {"method": "r²SCAN", "program": "ABINIT 10.8.3", "values": {"formation energy": -2.298}, "volume_above_measured_percent": 2.5, "notes_on_the_results": {"notes": ["Its formation energy is from double hcp La (space group P6_3/mmc), ω-Zr (space group P6/mmm, lower in r²SCAN than its usual form) and orthorhombic S₈ (space group Fddd)."]}}, {"method": "r²SCAN+D3", "program": "our DFT code", "values": {"formation energy": -2.339}, "volume_above_measured_percent": 0.4, "vCPU_hours": 0.59, "longest_run": "Our DFT code, r²SCAN+D3 single point (32 atoms, 18 k-points, spin-polarised): 65 s on 16 vCPUs (Intel Xeon)"}, {"method": "r²SCAN+D4", "program": "our DFT code", "values": {"formation energy": -2.332}, "volume_above_measured_percent": 1.1, "vCPU_hours": 0.68, "longest_run": "Our DFT code, r²SCAN+D4 single point (32 atoms, 18 k-points, spin-polarised): 48 s on 16 vCPUs (Intel Xeon)"}, {"method": "r²SCAN+rVV10", "program": "our DFT code", "values": {"formation energy": -2.331, "cohesive energy": 6.06}, "volume_above_measured_percent": 0.8, "vCPU_hours": 1.0, "longest_run": "Our DFT code, r²SCAN+rVV10 relaxation (32 atoms, 18 k-points, 6 steps): 73 s on 16 vCPUs (Intel Xeon)", "notes_on_the_results": {"notes": ["Its formation energy is from double hcp La (space group P6_3/mmc), ω-Zr (space group P6/mmm, lower in r²SCAN+rVV10 than its usual form) and orthorhombic S₈ (space group Fddd)."]}}, {"method": "SCAN", "program": "VASP 6.6.1", "values": {"formation energy": -2.308}, "volume_above_measured_percent": 1.9}], "hybrid functionals": [{"method": "B3LYP", "program": "our DFT code", "values": {"formation energy": -2.256}, "volume_above_measured_percent": 7.0, "vCPU_hours": 1.4, "longest_run": "Our DFT code, B3LYP relaxation (32 atoms, 8 k-points, 6 steps): 54 s on 32 vCPUs (AMD EPYC)"}, {"method": "HSE06", "program": "our DFT code", "values": {"formation energy": -2.226}, "volume_above_measured_percent": 1.0, "vCPU_hours": 1.4, "longest_run": "Our DFT code, r²SCAN single point with band energies (32 atoms, 18 k-points, bands at 60 k-points): 58 s on 16 vCPUs (AMD EPYC)"}, {"method": "HSE06", "program": "VASP 6.6.1", "values": {"formation energy": -2.221}, "volume_above_measured_percent": 1.0}, {"method": "HSE06+D3", "program": "our DFT code", "values": {"formation energy": -2.354}, "volume_above_measured_percent": -4.1, "vCPU_hours": 2.3, "longest_run": "Our DFT code, HSE06+D3 relaxation (32 atoms, 8 k-points, 6 steps): 2.7 min on 16 vCPUs (Intel Xeon)"}, {"method": "HSEsol", "program": "our DFT code", "values": {"formation energy": -2.277}, "volume_above_measured_percent": -2.1, "vCPU_hours": 4.6, "longest_run": "Our DFT code, HSEsol relaxation (32 atoms, 8 k-points, 7 steps): 4.9 min on 32 vCPUs (AMD EPYC)"}, {"method": "PBE0", "program": "our DFT code", "values": {"formation energy": -2.253}, "volume_above_measured_percent": 1.0, "vCPU_hours": 1.2, "longest_run": "Our DFT code, PBE0 relaxation (32 atoms, 8 k-points, 6 steps): 50 s on 32 vCPUs (AMD EPYC)"}, {"method": "r²SCAN0", "program": "our DFT code", "values": {"formation energy": -2.432}, "volume_above_measured_percent": 1.6, "vCPU_hours": 1.5, "longest_run": "Our DFT code, r²SCAN0 relaxation (32 atoms, 8 k-points, 5 steps): 65 s on 32 vCPUs (AMD EPYC)"}, {"method": "r²SCANh", "program": "our DFT code", "values": {"formation energy": -2.353}, "volume_above_measured_percent": 2.0, "vCPU_hours": 2.0, "longest_run": "Our DFT code, r²SCAN single point with band energies (32 atoms, 18 k-points, bands at 60 k-points): 92 s on 16 vCPUs (Intel Xeon)"}]}, "without_a_value": [{"methods": ["AM05 in VASP"], "why": "It gave no result. The electrons did not reach self-consistency."}, {"methods": ["r²SCAN-L in VASP"], "why": "Our set-up doesn't run it."}, {"methods": ["OFR2 in VASP"], "why": "Our set-up doesn't run it."}]}